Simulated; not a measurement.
{"formula": "Zr3Fe8Ge", "space_group": "R3m", "property": "band gap", "method": {"name": "HSE06, without phonons or spin–orbit coupling", "program": "dft", "known_error": "In our tests HSE06 closed several narrow gaps, of up to 0.3 eV, and an optical one of 0.75 eV. A zero can also be false where the real crystal has a lower symmetry."}, "notes": ["The remaining notes are on the crystal's structure and ground state.", "r²SCAN puts the magnetic metals Cr, Fe and Co too low in energy beside many of their compounds, so one that has been made can seem unstable, most of all where that element is among its competing phases.", "r²SCAN can give a metal moments that are too large, or that the real one lacks, and can choose the wrong order."], "values": {"band_gap_eV": 0.0}, "structure": {"cell": {"a": 4.965, "c": 24.267}, "sites": [["Zr", "3a", 0, 0, 0], ["Zr", "3a", 0, 0, 0.1279], ["Zr", "3a", 0, 0, 0.5075], ["Fe", "3a", 0, 0, 0.3151], ["Fe", "3a", 0, 0, 0.8154], ["Fe", "9b", 0.1668, 0.8332, 0.3982], ["Fe", "9b", 0.1674, 0.8326, 0.8989], ["Ge", "3a", 0, 0, 0.6305]], "relaxed_in": "r²SCAN", "starting_structure": "a calculated one from the Alexandria database"}, "ground_state": {"method": "r²SCAN", "program": "dft", "energy_above_hull_meV_per_atom": 115, "band_gap_eV": 0.0, "magnetic_order": "ferrimagnetic"}, "notes_on_the_results": {"notes": ["Neither spin has a gap at the Fermi level in HSE06."]}, "run_times": {"this_property": ["HSE06 single point with band energies (12 atoms, 108 k-points, bands at 8 k-points, spin-polarised): 5.3 min on 16 vCPUs (Intel Xeon).", "HSE06 single point (12 atoms, 108 k-points, spin-polarised): 2.1 min on 16 vCPUs (Intel Xeon).", "Together these used 2.0 vCPU-hours."]}}